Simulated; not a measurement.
{"formula": "Ir2SnSi2", "space_group": "I4/mmm", "property": "Bader charges", "method": {"name": "r²SCAN, with Bader's analysis of the density", "program": "our DFT code", "known_error": "In our tests on over 100 crystals, our DFT code's and VASP's mean charges of an element differed by 0.01 e in the median, and by about 0.3 e at most, in perchlorates, where our DFT code's match a calculation with all the electrons."}, "notes": ["A Bader charge is not an oxidation state: in a salt it's usually smaller, and in an alloy it also counts how the atoms share the space.", "Our own script averages the atoms' charges, and gives any maximum of the density on a bond between two like atoms of a non-metal or metalloid to those atoms.", "Electrons between the atoms, as in an electride, count as an atom's unless the density has a maximum there.", "The values leave out spin–orbit coupling.", "The remaining notes are on the crystal's structure and ground state.", "r²SCAN puts grey tin, the reference for Sn, about 0.1 eV per atom too far below white tin, the metal (against the real difference in Mehl et al., arXiv:2010.07168). So a metal's formation energy can be about 0.1 eV too high for each Sn atom, as our fit to measured intermetallics also finds, with a wide scatter. That changes its energy above the hull only where elemental Sn is a competing phase."], "values": {"mean_charges_e": {"Ir": -2.23, "Sn": 0.6, "Si": 1.93}, "mean_basin_volumes_Å3": {"Ir": 23.9, "Sn": 19.4, "Si": 7.3}}, "structure": {"cell": {"a": 3.717, "c": 11.832}, "sites": [["Ir", "4e", 0, 0, 0.3745], ["Sn", "2a", 0, 0, 0], ["Si", "4d", 0, 0.5, 0.25]], "relaxed_in": "r²SCAN", "starting_structure": "a calculated one from the Alexandria database"}, "ground_state": {"method": "r²SCAN", "program": "our DFT code", "energy_above_hull_meV_per_atom": 124, "magnetic_order": "none"}, "run_times": {"this_property": ["Our DFT code, r²SCAN single point with Bader charges (5 atoms, 1,125 k-points): 23 s on 4 vCPUs (Intel Xeon)."]}}